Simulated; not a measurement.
{"formula": "CoNiP", "space_group": "Pnma", "property": "band gap", "method": {"name": "HSE06, without phonons or spin–orbit coupling", "program": "dft", "known_error": "In our tests HSE06 closed several narrow gaps, of up to 0.3 eV, and an optical one of 0.75 eV. A zero can also be false where the real crystal has a lower symmetry."}, "notes": ["The remaining notes are on the crystal's structure and ground state.", "r²SCAN puts the magnetic metals Cr, Fe and Co too low in energy beside many of their compounds, so one that has been made can seem unstable, most of all where that element is among its competing phases."], "values": {"band_gap_eV": 0.0}, "structure": {"cell": {"a": 5.632, "b": 3.394, "c": 6.626}, "sites": [["Co", "4c", 0.0292, 0.25, 0.1582], ["Ni", "4c", 0.1356, 0.25, 0.5671], ["P", "4c", 0.2435, 0.25, 0.876]], "relaxed_in": "r²SCAN", "starting_structure": "a calculated one from the Alexandria database"}, "ground_state": {"method": "r²SCAN", "program": "dft", "energy_above_hull_meV_per_atom": 70, "band_gap_eV": 0.0, "magnetic_order": "none"}, "notes_on_the_results": {"notes": ["The remaining notes are on the crystal's structure and ground state.", "The crystal lies 70 meV per atom above another structure of this formula, one built by analogy with a form of FeCoP, in space group Pnma too but with its atoms arranged differently."]}, "run_times": {"this_property": ["HSE06 single point with band energies (12 atoms, 108 k-points, bands at 10 k-points): 52 s on 16 vCPUs (Intel Xeon)."]}}